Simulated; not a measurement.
{"formula": "LaAs2", "space_group": "P2_1/c", "property": "Seebeck coefficient against doping and temperature", "of": {"carriers": "electrons"}, "method": {"name": "Boltzmann equation at a constant relaxation time, on HSE06's bands with spin–orbit coupling, as our own script fitted them to its levels and r²SCAN's", "program": "The DFT code and BoltzTraP2 26.3.1", "known_error": "In our tests on 16 doped crystals with gaps under 1 eV in r²SCAN, it missed 66 measured coefficients by 20 μV/K in the median, and nine in ten by under 70. Our checks add no k-points between the lines that a note describes, so a value can occasionally be off by several times what they show, above all where many bands cross near an edge, as in a supercell."}, "notes": ["The undoped values hang on the gap, and the coefficient above all on the assumption that electrons and holes have the same relaxation time. At 300 K they hold only for a perfect crystal, since a real one's defects can outnumber so few carriers.", "Each mass is that of one parabolic band with as many electrons and the same conductivity or Seebeck coefficient. Those are of the electrons alone, and count the undoped crystal's own among them.", "The values without an axis are for grains of all orientations side by side. In so low a symmetry the axes are the conductivity's principal ones, which are found anew at each doping and temperature.", "While one sign of carrier conducts, the coefficient depends on how the relaxation time changes with energy, and not on its length. The second set of values has scattering in proportion to the density of states, which in doped crystals missed measurements by more, nearly always falling short, and sometimes had the wrong sign.", "The highest power factor is sought among the dopings of 10¹⁷ to 10²¹ per cm³ that give the coefficient the carriers' own sign, and leave the Fermi level within 0.5 eV of the gap.", "Doping only moves the Fermi level in the static crystal's bands, which is crude at 10²¹ per cm³. Phonon drag and polarons are left out, and whether the crystal can be so doped or so heated isn't calculated."], "caution": "Some of these results are doubtful; see the notes after them.", "structure": {"cell": {"a": 4.24, "b": 6.935, "c": 10.683, "beta": 106.6}, "sites": [["La", "4e", 0.0877, 0.1847, 0.361], ["As", "4e", 0.284, 0.6228, 0.4506], ["As", "4e", 0.4649, 0.15, 0.6704]], "relaxed_in": "r²SCAN+rVV10", "starting_structure": "a calculated one from the Materials Project"}, "values": {"net_doping_per_cm3": [1e+18, 1e+19, 1e+20, 1e+21], "seebeck_coefficient_microvolt_per_K": {"300 K": [-453, -261, -99, -22], "600 K": [-168, -333, -164, -49], "900 K": [-40, -181, -206, -75]}, "seebeck_coefficient_with_scattering_by_density_of_states_microvolt_per_K": {"300 K": [-390, -204, -69, 7], "600 K": [-162, -281, -119, 11], "900 K": [-50, -158, -150, 0]}, "seebeck_coefficient_by_axis_microvolt_per_K": {"best conducting": {"300 K": [-445, -253, -93, -16], "600 K": [-205, -326, -153, -34], "900 K": [-48, -189, -191, -54]}, "second": {"300 K": [-462, -270, -106, -32], "600 K": [-68, -337, -175, -66], "900 K": [10, -148, -222, -94]}, "third": {"300 K": [-477, -283, -112, -17], "600 K": [-286, -355, -179, -49], "900 K": [-146, -231, -222, -84]}}, "conductivity_over_relaxation_time_1e18_per_ohm_m_s": {"300 K": [0.068, 0.67, 6.7, 44], "600 K": [0.18, 0.67, 6.4, 43], "900 K": [0.97, 1.1, 5.9, 40]}, "conductivity_over_relaxation_time_by_axis_1e18_per_ohm_m_s": {"best conducting": {"300 K": [0.13, 1.2, 11, 57], "600 K": [0.28, 1.1, 10, 55], "900 K": [1.5, 1.8, 9.3, 51]}, "second": {"300 K": [0.054, 0.54, 5.8, 52], "600 K": [0.18, 0.59, 5.8, 51], "900 K": [1.1, 1.2, 5.7, 49]}, "third": {"300 K": [0.023, 0.24, 2.8, 22], "600 K": [0.066, 0.28, 2.8, 22], "900 K": [0.39, 0.5, 2.8, 21]}}, "undoped_seebeck_coefficient_microvolt_per_K": {"300 K": null, "600 K": -10, "900 K": -20}, "undoped_seebeck_coefficient_with_scattering_by_density_of_states_microvolt_per_K": {"300 K": -28, "600 K": -28, "900 K": -34}, "undoped_seebeck_coefficient_by_axis_microvolt_per_K": {"best conducting": {"300 K": null, "600 K": -46, "900 K": -27}, "second": {"300 K": 261, "600 K": 98, "900 K": 29}, "third": {"300 K": -378, "600 K": -213, "900 K": -133}}, "undoped_conductivity_over_relaxation_time_1e18_per_ohm_m_s": {"300 K": 0.0016, "600 K": 0.16, "900 K": 0.96}, "undoped_conductivity_over_relaxation_time_by_axis_1e18_per_ohm_m_s": {"best conducting": {"300 K": 0.0025, "600 K": 0.25, "900 K": 1.4}, "second": {"300 K": 0.0018, "600 K": 0.18, "900 K": 1.1}, "third": {"300 K": 0.00041, "600 K": 0.054, "900 K": 0.38}}, "undoped_carriers_of_each_sign_per_cm3": {"300 K": 1.1e+16, "600 K": 1.3e+18, "900 K": 8.4e+18}, "fermi_level_above_the_conduction_band_bottom_eV": {"300 K": [-0.07, 0.0, 0.1, 0.41], "600 K": [-0.16, -0.07, 0.08, 0.4], "900 K": [-0.17, -0.13, 0.04, 0.37]}, "conductivity_mass_in_electron_masses": {"300 K": [0.42, 0.42, 0.42, 0.64], "600 K": [0.43, 0.43, 0.44, 0.66], "900 K": [0.46, 0.47, 0.48, 0.7]}, "seebeck_mass_in_electron_masses": {"300 K": [0.73, 0.75, 0.77, 0.75], "600 K": [0.75, 0.75, 0.75, 0.83], "900 K": [0.75, 0.75, 0.75, 0.87]}, "highest_power_factor_over_relaxation_time_1e10_W_per_m_K2_s": {"300 K": 6.9, "600 K": 17, "900 K": 28}, "doping_at_that_power_factor_per_cm3": {"300 K": 6e+19, "600 K": 1e+20, "900 K": 2e+20}, "seebeck_coefficient_at_that_power_factor_microvolt_per_K": {"300 K": -132, "600 K": -147, "900 K": -148}, "gap_of_these_bands_eV": 0.37}, "ground_state": {"method": "r²SCAN+rVV10", "program": "dft", "energy_above_hull_meV_per_atom": 0, "magnetic_order": "none"}, "notes_on_the_results": {"notes": ["The bands are r²SCAN's, corrected by a fit to HSE06's own levels at 39 k-points. Near the edges the fit misses a point that is left out of it by about 7 meV, on average.", "The bands have a gap of 0.37 eV, against a gap of 0.28 eV in r²SCAN with spin–orbit coupling. HSE06 was made self-consistent on a thin k-mesh, which can widen a narrow gap by about 0.05 eV. HSE06 places f bands only roughly, so these results would be unreliable if the narrow f bands of La lay near a band edge, which this calculation doesn't tell.", "Within 0.3 eV of their bottom, the conduction bands have minima at the zone-boundary point k = (0, 0.5, 0.5) (one valley) and at the zone-boundary point k = (0, 0.5, 0.5) (one valley, 0.04 eV higher). Here k is in the reciprocal axes of the conventional cell. Valleys with a barrier of under 15 meV between them count as one. Where two bands cross, the interpolation can make the crossing look like a valley.", "The sums count the calculated bands' states within 1.2 eV of the band edges, with BoltzTraP2's limit on the Fermi function's argument (fd._FD_XMAX) set to 60. For the second set, our script finds the mean squared velocity at each energy in bins of 0.005 meV, on up to eight randomly shifted k-meshes.", "BoltzTraP2 interpolated the bands from 1,095 k-points that symmetry leaves distinct, and misses further points near the edges by about 1 meV. The crystal's lattice planes lie up to 10.2 Å apart, so each k-point near a band edge was put on a line of 12 across the zone, at right angles to those planes. As a check, the sums were repeated with lines of half as many, and with a Fourier series that is smoother from one line to the next, each time with other random shifts. That changes the given tables of Seebeck coefficients and conductivities by 3% or less, with a coefficient's size taken as at least 86 μV/K and at most 500. Any that it changes by over 5%, or doesn't give, is null, as is an axis's coefficient wherever its conductivity is. So is any mass or power factor that rests on one, or itself changes by over 10%, or whose best doping isn't settled.", "The undoped crystal's own electrons and holes change the coefficient by 10 μV/K or more up to 10¹⁹ per cm³ at 600 K and up to 10¹⁹ at 900 K, and the second set's often at heavier doping and lower temperature too. Those values hang on the gap, and on giving electrons and holes the same relaxation time.", "The remaining notes are on the crystal's structure and ground state.", "In r²SCAN+rVV10, a gap as narrow as this crystal's is often half the real one, or less."]}, "run_times": {"this_property": ["r²SCAN single point, 2 runs (12 atoms): 11 s (36 k-points) and 24 s (126 k-points) on 4 vCPUs (AMD EPYC).", "r²SCAN single point with band energies, 2 runs (12 atoms, 72 k-points): 12 s (bands at 47 k-points) and 20 s (bands at 157 k-points) on 16 vCPUs (AMD EPYC).", "r²SCAN single point with band energies (12 atoms, 72 k-points, bands at 10 k-points): 15 s on 4 vCPUs (AMD EPYC).", "r²SCAN+SOC single point with band energies, 17 runs (12 atoms, 72 k-points): from 25 s (bands at 9 k-points) to 2.8 min (bands at 82 k-points) on 16 vCPUs, summing to 26 min.", "Gaussian-process model of a hybrid's correction to the bands, 3 runs: 2 s each on 4 vCPUs (AMD EPYC), summing to 6 s.", "HSE06+SOC single point with band energies, 3 runs (12 atoms, 16 k-points, light settings): from 1.9 min (bands at 12 k-points) to 2.6 min (bands at 9 k-points) on 32 vCPUs (AMD EPYC), summing to 6.8 min.", "BoltzTraP2, band interpolation and Boltzmann transport, 3 runs (12 atoms, 9 bands): from 7 s (897 irreducible k-points) to 8 s (1,095 irreducible k-points) on 4 vCPUs (AMD EPYC), summing to 23 s.", "BoltzTraP2, band interpolation and search for valleys (12 atoms, 9 bands, 450 irreducible k-points): 4 s on 4 vCPUs (AMD EPYC).", "Together these used 11 vCPU-hours."]}}